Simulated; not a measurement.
{"formula": "KTlPu2Br8", "space_group": "P2/m", "property": "magnetic ordering temperature, exchange couplings and magnons", "method": {"name": "r²SCAN+U (U = 1 eV on Pu) fit to collinear orders' energies, with a classical Monte Carlo", "program": "The DFT code and UppASD 6.0.2", "known_error": "Our tests had too few crystals with such spins to give its error."}, "notes": ["These values belong to the calculated collinear order, which may well not be the real one, and another order would have others.", "The couplings are from the energies of collinear orders, with the relaxed crystal held. 16 runs were made, in cells of up to 24 atoms. The k-meshes have 12 to 24 points.", "The Curie–Weiss temperature is much rougher than an ordering temperature, and can have the wrong sign where couplings compete.", "With the same couplings, quantum spins S would have mean-field and Curie–Weiss temperatures (S + 1)/S times as large as these classical ones.", "With a U the couplings and magnons may still be too strong. Classical spins order too low, which can hide that in the temperature.", "The remaining notes are on the crystal's structure and ground state.", "With spin–orbit coupling a gap in r²SCAN+U is usually too narrow, so it needn't be nearer the real one than the gap without.", "r²SCAN+U can choose the wrong magnetic order, or give one to a crystal that really has none."], "caution": "Some of these results are doubtful; see the notes after them.", "values": {"neel_temperature_K": null}, "structure": {"cell": {"a": 6.95, "b": 9.002, "c": 7.54, "beta": 91.85}, "sites": [["K", "1a", 0, 0, 0], ["Tl", "1b", 0, 0.5, 0], ["Pu", "2l", 0.5, 0.2497, 0.5], ["Br", "2m", 0.2709, 0, 0.632], ["Br", "2n", 0.2704, 0.5, 0.6292], ["Br", "4o", 0.2761, 0.2479, 0.1814]], "relaxed_in": "r²SCAN+U (U = 1 eV on Pu)", "starting_structure": "a calculated one from the Alexandria database"}, "ground_state": {"method": "r²SCAN+U", "program": "dft", "energy_above_hull_meV_per_atom": 55, "magnetic_order": "antiferromagnetic", "kind_of_order_is_decided_in_this_method": false}, "notes_on_the_results": {"notes": ["Because of the f moments of Pu, none of the figures below is given as a value.", "They are fitted to E = −Σ J e·e over pairs of unit vectors, so a positive J favours parallel spins. There are 7 couplings, out to 8.8 Å, which take in those of longer bonds. Of the couplings, 3 are too small to tell from none, and taken as none. The fit has no separate term for one bond within that reach, at 8.78 Å, so its coupling is either missing or taken in by others. The fit misses the energies by 0.01 meV per spin, where those energies span 0.46 meV per spin. The spins are Pu 5.0 μB, by the orders' net moments. Spin–orbit coupling is left out, and the functional describes the f moments of Pu badly, so what follows may be far from the truth.", "The chief couplings in meV, each with the first atom's number of such neighbours and how their spins lie: Pu–Pu −0.27 (1 at 4.50 Å, opposed), −0.14 (1 at 4.50 Å, opposed), +0.01 (2 at 8.28 Å, opposed), +0.01 (2 at 8.78 Å, opposed).", "All of one atom's couplings add up to: Pu +0.36 meV. In such a sum each counts as positive where it favours this order. In the model, parallel spins lie 0.36 meV per spin above this order, with the structure held.", "Cooled in UppASD, the model ends in another collinear order, 0.05 meV per spin below this order. That gain is 20.5% of the cooled state's energy. In that state the Pu–Pu pairs at 8.28 Å that are opposed in this order have a mean cosine of +1.00, and the Pu–Pu pairs at 8.78 Å that are opposed in this order have a mean cosine of +1.00.", "In a classical Monte Carlo (UppASD) the cooled state orders at 0.69 K, against 1.8 K in mean field. That state isn't the collinear order that was calculated. The Curie–Weiss temperature is −1.4 K for these classical spins.", "The remaining notes are on the crystal's structure and ground state.", "The ground state's moments on plutonium are the spins alone, without the orbital moments that spin–orbit coupling brings. The real moments on plutonium, and their order, may be quite different, or they may vanish.", "The magnetic order is undecided, since the lowest states are too close to rank with confidence.", "The gap depends on the order: in r²SCAN+U and on the same k-points, another state, with a net moment of 10.0 μB per formula unit, has a gap that is 0.25 eV narrower."]}, "run_times": {"this_property": ["r²SCAN+U single point, 2 runs (12 atoms, 24 k-points, spin-polarised): 1.7 to 1.9 min each on 4 vCPUs (Intel Xeon).", "r²SCAN+U single point, 14 runs (24 atoms, 12 k-points, spin-polarised): 20 to 93 s each on 16 vCPUs, summing to 12 min.", "UppASD, classical Heisenberg Monte Carlo temperature scan with the model's ground state (2 spins and 6 couplings per cell, supercells of some thousands of spins): 20 s on 16 vCPUs (Intel Xeon).", "Together these used 3.5 vCPU-hours."]}}